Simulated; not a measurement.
{"formula": "Ag3TiTe4", "space_group": "P-43m", "property": "electric field gradients and quadrupole couplings", "method": {"name": "r²SCAN+rVV10", "program": "dft", "known_error": "In our tests on 74 crystals, 83 quadrupole couplings of various elements lay typically 10% from the measured ones, and within 25% four times in five, though small ones can be far off."}, "notes": ["The gradients are for atoms at rest. Vzz is the tensor's principal value of largest size.", "Spin–orbit coupling is left out, which can move the gradients at and beside Te. In our tests it moved some heavy elements' by next to nothing, and Bi's in Bi₂Se₃ by over half."], "caution": "Some of these results are doubtful; see the notes after them.", "values": {"sites": {"Ag": {"Vzz_1e21_V_per_m2": -4.06, "asymmetry": 0.0, "Vzz_axis": "along ⟨100⟩"}, "Ti": {"Vzz_1e21_V_per_m2": 0.0}, "Te": {"Vzz_1e21_V_per_m2": -18.8, "asymmetry": 0.0}}}, "structure": {"cell": {"a": 6.348}, "sites": [["Ag", "3c", 0, 0.5, 0.5], ["Ti", "1b", 0.5, 0.5, 0.5], ["Te", "4e", 0.2557, 0.2557, 0.2557]], "relaxed_in": "r²SCAN+rVV10", "starting_structure": "a calculated one, made by putting other elements into a structure from the Materials Project or the Crystallography Open Database and relaxing it with the learned potential PET-OMat"}, "ground_state": {"method": "r²SCAN+rVV10", "program": "dft", "energy_above_hull_meV_per_atom": 82, "magnetic_order": "none"}, "notes_on_the_results": {"notes": ["Among the atoms of Ag, Vzz lies along 3 different directions.", "By Löwdin's projections, Ag's d orbitals hold 9.81 electrons, and dxy + dx²−y² − (dxz + dyz)/2 − dz² is +0.03, with z along the axis of Vzz. These counts move charge from anions to cations, so they compare only between sites with like neighbours, and to about 0.03 electron. A positive imbalance makes Vzz more positive, but uneven p orbitals, which aren't counted, often outweigh it.", "At Te, a coarser mesh of k-points may change the gradient by up to a quarter, or by 0.04 × 10²¹ V/m² where it is small."]}, "run_times": {"this_property": ["r²SCAN+rVV10 single point with electric field gradients (8 atoms, 1,458 k-points): 11 s on 16 vCPUs (AMD EPYC).", "r²SCAN+rVV10 single point with electric field gradients (8 atoms, 686 k-points): 27 s on 4 vCPUs (AMD EPYC).", "r²SCAN+rVV10 single point (8 atoms, 500 k-points): 26 s on 4 vCPUs (AMD EPYC).", "Together these used 6.5 vCPU-minutes."]}}